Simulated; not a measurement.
{"formula": "Ca2Ag5Zn5", "space_group": "Pmmm", "property": "orbital make-up of the electronic states", "method": {"name": "r²SCAN, with Löwdin's projections of the states", "program": "our DFT code", "known_error": "In our tests on 61 crystals, our DFT code and VASP agreed within 0.05 eV on a centre and 1 point on a share nine times in ten, but another choice of orbitals often changes a share by 10 to 60% of itself, and typically moves a centre by 0.1 eV, or by 0.3 for an early metal's d and 0.7 for a metal's p."}, "notes": ["Our DFT code projects the states on free atoms' orbitals, made orthogonal by Löwdin's method, and our own script averages over energy, so counts and shares are approximate.", "A shell's centre is the mean energy of the middle 80% of its filled states, over all its element's atoms, and its marks are the means around their 10% and 90% points. Its count includes its share of the bonds, so a formally empty shell has one too.", "In our tests against measurement (in arXiv:1505.05245 and arXiv:2007.11150), r²SCAN put the d states of Zn and Cd 1.6 to 3.2 eV too high.", "Energies are from the Fermi level, and states are counted down to −12 eV, or −17 for Zn 3d. A shell may have gaps between its marks, so its centre is a mean and needn't be a level. Weight in a distant band can pull a mark far out, and the centre too.", "Densities of states are of both spins, and are converged to about 5%, except beside narrow peaks and in dips. Those at the Fermi level are averaged over about 0.1 eV, so beside a steep edge they take in its tail.", "The empty d shell of Ca is projected on for the shares, and not for the counts.", "The d shell of Ca is wide enough to take in part of the neighbours' states, so its weight at the Fermi level can be too high."], "caution": "Some of these results are doubtful; see the notes after them.", "values": {"filled_shells": {"Ag 4d": {"electrons_per_atom": 9.9, "centre_eV": -5.24, "lower_mark_eV": -6.3, "upper_mark_eV": -4.3}, "Zn 3d": {"electrons_per_atom": 10.0, "centre_eV": -7.58, "lower_mark_eV": -8.0, "upper_mark_eV": -6.9}}, "states_at_the_fermi_level_per_eV_per_atom": 0.42, "mean_states_per_eV_per_atom_in_ranges_from_the_fermi_level": {"−1.5 to 0 eV": 0.32, "−0.3 to 0 eV": 0.43, "0 to 0.3 eV": 0.42, "0 to 1.5 eV": 0.35}, "shares_at_the_fermi_level_percent": {"Ca 3d": 23, "Ag 4d": 4, "Zn 3d": 1, "the rest": 72}, "states_at_the_fermi_level_per_eV_per_atom_of_its_element": {"Ca 3d": 0.58, "Ag 4d": 0.042, "Zn 3d": 0.007}}, "structure": {"cell": {"a": 4.479, "b": 5.307, "c": 9.482}, "sites": [["Ca", "1a", 0, 0, 0], ["Ca", "1g", 0, 0.5, 0.5], ["Ag", "1d", 0.5, 0, 0.5], ["Ag", "2q", 0, 0, 0.3207], ["Ag", "2r", 0, 0.5, 0.1666], ["Zn", "1f", 0.5, 0.5, 0], ["Zn", "4v", 0.5, 0.2502, 0.2457]], "relaxed_in": "r²SCAN", "starting_structure": "a calculated one from the Alexandria database"}, "ground_state": {"method": "r²SCAN", "program": "our DFT code", "energy_above_hull_meV_per_atom": 1, "magnetic_order": "none"}, "notes_on_the_results": {"notes": ["Within 1.5 eV of the Fermi level the density of states, per eV and atom and averaged over about 0.1 eV, is highest (0.45) at −0.10 eV. Within 1.5 eV of the Fermi level it is lowest (0.25) at −1.45 eV.", "The rest of the states lies in shells that aren't named, such as most elements' outer s, or in no orbital, as between the atoms. At the Fermi level it is so large that the named shells are a poor description. Most metals' empty p shells aren't projected on, so their neighbours' counts and shares take in part of that weight."]}, "run_times": {"this_property": ["Our DFT code, r²SCAN single point with density of states, 2 runs (12 atoms, 224 k-points, 1,365-point k-mesh for the density of states): 26 to 43 s each on 16 vCPUs (AMD EPYC).", "Of these, the runs added for the analysis of the shells (methods run: r²SCAN) used 6.9 vCPU-minutes.", "Of these, the runs added for the analysis of the Fermi level (methods run: r²SCAN) used 11 vCPU-minutes.", "A calculation may also rest on runs that weren't added for it."]}}